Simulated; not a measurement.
{"property": "core-level binding energies and their shifts (XPS)", "surface": "bare Ru(0001)", "species": "Zr(NEtMe)4 (tetrakis(ethylmethylamido)zirconium), adsorbed whole. Its Zr is bonded to 2 Ru of the surface; 3 of its N are each bonded to 1 Ru of the surface; 1 of its H is bonded to 1 Ru of the surface.", "structure_from": "r²SCAN+rVV10 in our DFT code relaxed it, after a search with a learned potential. It's the lowest structure found in which the adsorbate stays whole, and its reactions, which may lead lower, weren't searched for. In that functional it lies at -4.16 eV from the clean slab and the free adsorbate.", "series": ["Core levels after adsorption of compounds of Zr on bare Ru(0001), changing the ligands", "Core levels after adsorption of Zr(NEtMe)4 on the close-packed faces of bare metals, changing the metal", "Core levels after adsorption of Zr(NEtMe)4 on the metals, nitrides and oxides that meet in selective deposition, changing the surface", "Core levels after adsorption of Zr(NEtMe)4 on Ru(0001), changing how the surface is ended"], "slab": "The slab was cut from the bulk crystal, with 4 atomic layers. The lowest 2 are held at the bulk's places. Its pattern was then repeated in a wider cell. Here its cell has 100 Ru, Zr, 12 C, 4 N and 32 H in all, on 1.57 nm², which makes 0.63 of the added species per nm².", "definition": "A binding energy is the energy that takes one electron out of that atom's core shell, with the other electrons relaxed and the nuclei held, as in the main line of an X-ray photoelectron spectrum (XPS). It counts from the Fermi level. For a shift from a gas, the clean face's work function is added. A shift is this line less the other, so that a positive one is a higher binding energy. Its initial-state part is the change in the depth of the shell's Kohn–Sham level without a hole, and its final-state part is the rest, which is negative where the hole is better screened. Satellites, multiplets and vibrations are left out.", "method": "Plane-wave PAW DFT in VASP 6.6.1, in r²SCAN, RPBE and PBEsol, all on that one structure, with a cutoff of 450 eV, real-space projectors, Gaussian smearing of 0.15 eV, a shifted 3×3 mesh, and the Coulomb kernel cut off across the vacuum. The PAW files are Ru, Zr_sv, C, N_GW and H. Each energy is the difference of two self-consistent total energies, with and without the hole (ΔSCF). The hole is spherical and has no spin, and the rest of the core is frozen. The runs have no spin. The electron goes to the Fermi level. Our own classical correction, for a charge and its mirror image with the calculated dipole, takes out the repulsion of the hole's periodic images. Charges are Bader's, from critic2, and count the hole's own. They're only a rough guide to a shift, since a hole makes its atom's basin swell, and the border between two atoms of one element moves easily. So a species' gain of Bader electrons overstates what the hole draws from the slab, most of all where its atom is bonded to the surface. A bond here is a distance within about 0.4 Å of the sum of two covalent radii.", "scale": "The calculation gives only differences, so each functional is made to match one measured line of each element, which no shift depends on: Zr 3d5/2 at 178.8 eV from the Fermi level in zirconium (as given by the X-Ray Data Booklet); N 1s at 405.52 eV in NH3 gas (as given by Jana and Herbert, 2023); C 1s at 290.84 eV in CH4 gas (as given by Wang and Chong, 2025); Ru 3d5/2 at 280 eV from the Fermi level in ruthenium (as given by the X-Ray Data Booklet).", "known_errors": "Our lab check was on faces of metals, clean and with atoms or small molecules. r²SCAN missed 19 measured shifts of the substrate's own top atoms by 0.07 eV on average, or 20% of their mean size (RPBE by 0.06 eV and PBEsol by 0.06 eV), and by 0.1 at most, and had the right sign in 15 of the 15 of 0.2 eV or more. It missed 34 binding energies by 0.20 eV on average, or 0.05% (RPBE by 0.26 eV and PBEsol by 0.27 eV), and by 0.7 at most. In a change of those from one species or surface to another it missed by 0.29 eV, or 23% of the changes' mean size. That met our own marks. It had no case like this one, with such a species on this sort of substrate, so these values' errors may be larger. A transition metal's own line in a compound is less sure: r²SCAN missed 6 measured shifts of Ti, Cr, Fe and Co between gases by 0.45 eV on average, or 18% (HSE06 by 0.30 eV). The scale of Zr is set in a metallic crystal, and carries over to other materials less well. On such scales r²SCAN's binding energies of gases were off from measurements by -0.1 to +0.1 eV for Sn, -1.2 to -0.3 eV for Ti, -1.1 to -0.3 eV for Cr, +0.3 to +0.4 eV for Fe and +0.2 to +0.9 eV for Co (at most 0.3%), and no other element was tested. A distance between such a line and another element's has that error too, and shifts between like compounds should be surer. On the molecules by which we chose the PAW files, r²SCAN's shifts differed on average from those of all-electron PySCF, whose whole core relaxes, by 0.05 eV for Zr (2%; 4 molecules; 0.05 eV in the final-state part alone), 0.04 eV for N (1%; 8 molecules; 0.02 eV in the final-state part alone), 0.05 eV for C (1%; 10 molecules; 0.03 eV in the final-state part alone) and 0.34 eV for Ru (5%; 3 molecules; 0.07 eV in the final-state part alone). In tests on Al, Cu or Ru, a line moved by 0.02 eV on average and 0.07 at most with the holes twice as far apart, at the same coverage (6 holes, in PBEsol); by 0.01 eV on average and 0.02 at most with a finer k-mesh (6 holes, in PBEsol); by 0.04 eV on average and 0.14 at most with a cutoff of 600 eV and exact projectors (6 holes, in r²SCAN). At the top of a tall species the holes' distance moved one by 0.11 eV. No thicker slab of a metal was tested. No shift of a surface species from a free molecule was checked against measurements, and such a one also has the error of the face's vacuum level. The lines are for this coverage, and include the field of the species in the other cells. In three PBEsol tests outside metals, a quarter of the coverage moved a line by 0.14 to 0.37 eV, or 14 to 27% of the species' change to the vacuum level. A line also depends on its structure: bonds 0.02 Å shorter moved one molecule's Hf 4f by 0.22 eV.", "substrate": {"about": "Its own lines are of a hole in a supercell of 96 atoms of the bulk crystal, at the slab's calculated lattice. The scales' crystals have lattices of their own, so even a pure metal's line can differ a little from the one that sets its scale.", "binding_energy_eV": {"Ru 3d5/2": {"r²SCAN": 279.99, "RPBE": 280.0, "PBEsol": 279.99}}, "clean_face's_work_function_eV": {"r²SCAN": 5.05, "RPBE": 4.87, "PBEsol": 5.17}, "work_function_with_the_species_in_r²SCAN_eV": 3.42}, "lines": [{"line": "Zr 3d5/2", "atom": "Zr1", "which_is": "Zr in Zr(NEtMe)4, bonded to 4 N, and to 2 Ru of the surface", "atoms_like_it_with_itself": 1, "bond_lengths_ang": {"N": [2.11, 2.19, 2.2, 2.2], "surface Ru": [2.83, 2.91]}, "height_over_the_clean_face's_outermost_heavy_atom_ang": 2.5, "binding_energy_eV": {"r²SCAN": 180.0, "RPBE": 179.87, "PBEsol": 179.77}, "shifts": [{"from": "free Zr(NEtMe)4's Zr bonded to 4 N", "eV": {"r²SCAN": -0.11, "RPBE": -0.21, "PBEsol": 0.07}, "initial-state_part_in_r²SCAN_eV": 2.26, "final-state_part_in_r²SCAN_eV": -2.37}], "in_r²SCAN": {"bader_charge_without_and_with_the_hole_e": [2.18, 1.91], "species'_gain_of_bader_electrons_with_the_hole": 1.02, "correction_for_the_hole's_images_already_included_eV": 0.0}}, {"line": "N 1s", "atom": "N2", "which_is": "N in Zr(NEtMe)4, bonded to 2 C and Zr, and to Ru of the surface", "atoms_like_it_with_itself": 3, "bond_lengths_ang": {"C": [1.46, 1.47], "Zr": [2.2], "surface Ru": [2.22]}, "height_over_the_clean_face's_outermost_heavy_atom_ang": 2.3, "binding_energy_eV": {"r²SCAN": 398.53, "RPBE": 398.55, "PBEsol": 398.68}, "shifts": [{"from": "free Zr(NEtMe)4's N bonded to 2 C and Zr", "eV": {"r²SCAN": 0.93, "RPBE": 0.82, "PBEsol": 1.03}, "initial-state_part_in_r²SCAN_eV": 3.08, "final-state_part_in_r²SCAN_eV": -2.15}], "in_r²SCAN": {"bader_charge_without_and_with_the_hole_e": [-1.22, -1.19], "species'_gain_of_bader_electrons_with_the_hole": 0.65, "correction_for_the_hole's_images_already_included_eV": -0.01}}, {"line": "C 1s", "atom": "C3", "which_is": "C in Zr(NEtMe)4, bonded to 2 H, N and C", "atoms_like_it_with_itself": 1, "bond_lengths_ang": {"H": [1.09, 1.11], "N": [1.45], "C": [1.53]}, "height_over_the_clean_face's_outermost_heavy_atom_ang": 5.6, "doubt": "With a hole in every cell the work function is under 2 eV, so the species probably draws too many electrons. In one such test, putting the holes twice as far apart cut those by 30%, and the line by 0.11 eV. The hole draws much of an electron from the slab, although it lies over 4 Å above the surface. That state may be weak in a spectrum, whose main line would then lie higher.", "binding_energy_eV": {"r²SCAN": 286.1, "RPBE": 286.05, "PBEsol": 286.04}, "shifts": [{"from": "free Zr(NEtMe)4's C bonded to 2 H, N and C", "eV": {"r²SCAN": 0.36, "RPBE": 0.22, "PBEsol": 0.4}, "initial-state_part_in_r²SCAN_eV": 1.73, "final-state_part_in_r²SCAN_eV": -1.37}], "in_r²SCAN": {"bader_charge_without_and_with_the_hole_e": [0.43, -0.71], "species'_gain_of_bader_electrons_with_the_hole": 0.64, "correction_for_the_hole's_images_already_included_eV": -0.17}}, {"line": "C 1s", "atom": "C4", "which_is": "C in Zr(NEtMe)4, bonded to 2 H, N and C", "atoms_like_it_with_itself": 3, "bond_lengths_ang": {"H": [1.09, 1.13], "N": [1.47], "C": [1.53]}, "height_over_the_clean_face's_outermost_heavy_atom_ang": 2.6, "binding_energy_eV": {"r²SCAN": 285.4, "RPBE": 285.34, "PBEsol": 285.33}, "shifts": [{"from": "free Zr(NEtMe)4's C bonded to 2 H, N and C", "eV": {"r²SCAN": -0.32, "RPBE": -0.48, "PBEsol": -0.29}, "initial-state_part_in_r²SCAN_eV": 2.21, "final-state_part_in_r²SCAN_eV": -2.53}], "in_r²SCAN": {"bader_charge_without_and_with_the_hole_e": [0.33, -0.75], "species'_gain_of_bader_electrons_with_the_hole": 0.57, "range_of_the_like_atoms'_initial-state_shifts_from_this_one_eV": [-0.01, 0.06], "correction_for_the_hole's_images_already_included_eV": -0.01}}, {"line": "N 1s", "atom": "N5", "which_is": "N in Zr(NEtMe)4, bonded to 2 C and Zr", "atoms_like_it_with_itself": 1, "bond_lengths_ang": {"C": [1.45, 1.45], "Zr": [2.11]}, "height_over_the_clean_face's_outermost_heavy_atom_ang": 4.6, "doubt": "With a hole in every cell the work function is under 2 eV, so the species probably draws too many electrons. In one such test, putting the holes twice as far apart cut those by 30%, and the line by 0.11 eV. The hole draws much of an electron from the slab, although it lies over 4 Å above the surface. That state may be weak in a spectrum, whose main line would then lie higher.", "binding_energy_eV": {"r²SCAN": 397.77, "RPBE": 397.76, "PBEsol": 397.9}, "shifts": [{"from": "free Zr(NEtMe)4's N bonded to 2 C and Zr", "eV": {"r²SCAN": 0.17, "RPBE": 0.03, "PBEsol": 0.24}, "initial-state_part_in_r²SCAN_eV": 1.75, "final-state_part_in_r²SCAN_eV": -1.58}], "in_r²SCAN": {"bader_charge_without_and_with_the_hole_e": [-1.3, -1.2], "species'_gain_of_bader_electrons_with_the_hole": 0.68, "correction_for_the_hole's_images_already_included_eV": -0.1}}, {"line": "C 1s", "atom": "C6", "which_is": "C in Zr(NEtMe)4, bonded to 3 H and N", "atoms_like_it_with_itself": 4, "bond_lengths_ang": {"H": [1.09, 1.1, 1.12], "N": [1.46]}, "height_over_the_clean_face's_outermost_heavy_atom_ang": 2.7, "binding_energy_eV": {"r²SCAN": 285.38, "RPBE": 285.31, "PBEsol": 285.26}, "shifts": [{"from": "free Zr(NEtMe)4's C bonded to 3 H and N (the mean of 4 such atoms, at 290.77 eV in r²SCAN, which lie from 290.72 to 290.89)", "eV": {"r²SCAN": -0.35, "RPBE": -0.51, "PBEsol": -0.31}, "initial-state_part_in_r²SCAN_eV": 2.04, "final-state_part_in_r²SCAN_eV": -2.39}], "in_r²SCAN": {"bader_charge_without_and_with_the_hole_e": [0.27, -0.8], "species'_gain_of_bader_electrons_with_the_hole": 0.57, "range_of_the_like_atoms'_initial-state_shifts_from_this_one_eV": [-0.27, 0.05], "correction_for_the_hole's_images_already_included_eV": -0.01}}, {"line": "C 1s", "atom": "C7", "which_is": "C in Zr(NEtMe)4, bonded to 3 H and C", "atoms_like_it_with_itself": 4, "bond_lengths_ang": {"H": [1.09, 1.09, 1.1], "C": [1.51]}, "height_over_the_clean_face's_outermost_heavy_atom_ang": 3.2, "binding_energy_eV": {"r²SCAN": 284.72, "RPBE": 284.69, "PBEsol": 284.6}, "shifts": [{"from": "free Zr(NEtMe)4's C bonded to 3 H and C", "eV": {"r²SCAN": -0.32, "RPBE": -0.49, "PBEsol": -0.31}, "initial-state_part_in_r²SCAN_eV": 1.92, "final-state_part_in_r²SCAN_eV": -2.24}], "in_r²SCAN": {"bader_charge_without_and_with_the_hole_e": [-0.04, -1.13], "species'_gain_of_bader_electrons_with_the_hole": 0.53, "range_of_the_like_atoms'_initial-state_shifts_from_this_one_eV": [-0.17, 0.04], "correction_for_the_hole's_images_already_included_eV": -0.02}}, {"line": "Ru 3d5/2", "atom": "Ru8", "which_is": "surface Ru bonded to 9 Ru, and to N and Zr of the species", "atoms_like_it_with_itself": 2, "bond_lengths_ang": {"Ru": "2.64 to 2.89", "species N": [2.24], "species Zr": [2.83]}, "height_over_the_clean_face's_outermost_heavy_atom_ang": 0.2, "binding_energy_eV": {"r²SCAN": 279.71, "RPBE": 279.73, "PBEsol": 279.74}, "shifts": [{"from": "the substrate's own line", "eV": {"r²SCAN": -0.28, "RPBE": -0.27, "PBEsol": -0.25}, "initial-state_part_in_r²SCAN_eV": -0.3, "final-state_part_in_r²SCAN_eV": 0.02}], "in_r²SCAN": {"bader_charge_without_and_with_the_hole_e": [-0.06, -0.31], "correction_for_the_hole's_images_already_included_eV": 0.0}}, {"line": "Ru 3d5/2", "atom": "Ru9", "which_is": "surface Ru bonded to H and 9 Ru", "atoms_like_it_with_itself": 1, "bond_lengths_ang": {"H": [2.07], "Ru": "2.55 to 2.75"}, "height_over_the_clean_face's_outermost_heavy_atom_ang": 0.0, "binding_energy_eV": {"r²SCAN": 279.68, "RPBE": 279.69, "PBEsol": 279.71}, "shifts": [{"from": "the substrate's own line", "eV": {"r²SCAN": -0.32, "RPBE": -0.31, "PBEsol": -0.28}, "initial-state_part_in_r²SCAN_eV": -0.27, "final-state_part_in_r²SCAN_eV": -0.05}], "in_r²SCAN": {"bader_charge_without_and_with_the_hole_e": [-0.01, -0.28], "correction_for_the_hole's_images_already_included_eV": 0.0}}, {"line": "Ru 3d5/2", "atom": "Ru10", "which_is": "surface Ru bonded to 9 Ru, and to N of the species", "atoms_like_it_with_itself": 1, "bond_lengths_ang": {"Ru": "2.65 to 2.88", "species N": [2.22]}, "height_over_the_clean_face's_outermost_heavy_atom_ang": 0.1, "binding_energy_eV": {"r²SCAN": 279.76, "RPBE": 279.77, "PBEsol": 279.79}, "shifts": [{"from": "the substrate's own line", "eV": {"r²SCAN": -0.24, "RPBE": -0.23, "PBEsol": -0.2}, "initial-state_part_in_r²SCAN_eV": -0.23, "final-state_part_in_r²SCAN_eV": -0.01}], "in_r²SCAN": {"bader_charge_without_and_with_the_hole_e": [0.0, -0.26], "correction_for_the_hole's_images_already_included_eV": 0.0}}], "agreement_of_the_functionals": {"shifts_whose_sign_they_agree_on": 8, "shifts_whose_sign_they_disagree_on": 0, "other_shifts_within_0.1_eV_of_zero_in_one_or_more": 2, "their_mean_span": "0.16 eV, or 46% of the shifts' mean size"}, "clean_face's_top_atoms'_binding_energies_in_r²SCAN_eV": ["Ru bonded to 9 Ru, 0.0 Å deep: 279.65", "Ru bonded to 12 Ru, 2.0 Å deep: 280.16"], "structure": {"about": "In Å, with z along the outward normal. The atoms with lines are numbered, and the rest of the species and the slab's nearest atoms follow.", "cell_ang": [[13.485, 0.0, 0.0], [-6.743, 11.678, 0.0], [0.0, 0.0, 24.0]], "atoms": ["Zr1 0.00 0.00 0.00", "N2 1.82 -1.21 -0.24", "C3 -0.03 1.23 3.09", "C4 3.14 -0.68 0.10", "N5 0.04 0.17 2.10", "C6 -2.00 -2.47 0.20", "C7 2.30 2.58 0.65", "Ru8 -0.05 1.60 -2.34", "Ru9 4.02 -0.85 -2.53", "Ru10 -1.49 -0.89 -2.39", "C 3.58 -0.81 1.56", "C 1.78 -2.61 0.17", "H 2.80 -0.46 2.22", "H 3.84 -1.84 1.82", "H 4.47 -0.20 1.71", "H 3.92 -1.23 -0.50", "H 3.18 0.37 -0.19", "H 0.84 -3.09 -0.10", "H 2.60 -3.20 -0.33", "H 1.95 -2.74 1.25", "C 1.10 1.24 4.12", "C -0.05 -1.14 2.72", "H 2.08 1.32 3.63", "H 1.10 0.34 4.74", "H 0.99 2.10 4.78", "H -0.99 1.17 3.63", "H -0.03 2.18 2.56", "H 0.83 -1.39 3.34", "H -0.12 -1.93 1.97", "H -0.94 -1.24 3.36", "C 0.95 3.13 0.28", "N -0.07 2.18 -0.17", "C -1.36 2.78 0.18", "H 2.86 2.25 -0.23", "H 2.21 1.76 1.37", "H 2.90 3.37 1.10", "H 0.55 3.67 1.15", "H 1.07 3.97 -0.47", "H -2.20 2.15 -0.11", "H -1.51 3.76 -0.33", "H -1.43 2.99 1.25", "C -3.45 -0.31 1.65", "C -3.16 -0.42 0.16", "N -1.90 -1.08 -0.22", "H -4.36 0.30 1.79", "H -2.62 0.19 2.16", "H -3.63 -1.27 2.12", "H -3.18 0.59 -0.27", "H -4.01 -0.97 -0.32", "H -2.85 -2.99 -0.32", "H -2.21 -2.57 1.27", "H -1.09 -3.04 -0.03", "Ru 1.31 3.86 -2.54", "Ru -1.44 3.85 -2.54", "Ru 1.38 -0.92 -2.39", "Ru 2.65 -3.23 -2.55", "Ru -4.15 -0.85 -2.54", "Ru -2.77 -3.22 -2.54", "Ru 2.66 1.51 -2.54", "Ru -2.79 1.50 -2.55", "Ru 5.34 -0.07 -4.57", "Ru 3.98 -2.41 -4.58", "Ru 2.62 -0.06 -4.57", "Ru -0.06 -3.22 -2.55", "Ru -2.74 -0.07 -4.57", "Ru -1.40 -2.39 -4.57", "Ru 6.69 -0.85 -2.52", "Ru 1.29 2.25 -4.57", "Ru -1.40 2.25 -4.57", "Ru 5.35 1.50 -2.54", "Ru 5.35 -3.20 -2.53", "Ru -0.06 -0.06 -4.53", "Ru 4.00 3.83 -2.54", "Ru 6.68 -5.50 -2.53", "Ru 8.02 1.50 -2.54", "Ru -4.11 -5.51 -2.53"]}, "run_times": ["the ground state of a slab in VASP, in PBEsol and then RPBE and then r²SCAN (149 atoms): 4,520 s on 16 vCPUs (Intel Xeon).", "a core hole of a slab in VASP, in PBEsol and then RPBE and then r²SCAN, 10 runs (149 atoms): 4,135 to 9,708 s each on 16 vCPUs (AMD EPYC)."]}